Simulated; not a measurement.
{"formula": "Na4NiCo3O8", "space_group": "R-3m", "property": "magnetic ground state among collinear orders", "method": {"name": "r²SCAN+U (U = 2.4 eV on Ni and 2.3 eV on Co)", "program": "dft", "known_error": "On oxides and halides with a U in our tests, it told rightly whether a magnet has a net moment or is an antiferromagnet in 158 of 184, missed measured ordered moments by 0.3 μB on average, and gave an order to 10 of 11 that really have none. Its competing phases and elements may have used any of our builds. Put on one zero, their energies agreed within 0.13 meV per atom in nine of ten, but about one magnetic run in fifty ended in another state."}, "notes": ["The moments are spins alone, and a site's is that within a sphere whose radius is about 0.4 of its atom's shortest bond.", "A label such as O2 counts that element's sites, in the structure's order.", "The polarisation is averaged over about 0.1 eV."], "caution": "Some of these results are doubtful; see the notes after them.", "values": {"magnetic_order": "ferromagnetic", "kind_of_order_is_decided_in_this_method": true, "net_moment_μB_per_formula_unit": 1.0, "magnetisation_T": 0.077, "site_moments_μB": {"Ni": 1.24, "O2": -0.04}, "spin_polarisation_at_fermi_level_percent": 100, "whole_band_gap_of_the_insulating_spin_eV": 2.86, "list_of_orders": [{"order": "parallel spins", "energy_meV_per_magnetic_atom": 0}, {"order": "no moments", "energy_meV_per_magnetic_atom": 783}, {"order": "spins opposed in all of the Co–Ni pairs at 2.90 Å and none at 5.46 Å (2.9 μB on Co)", "energy_meV_per_magnetic_atom": 2591}, {"order": "Co opposed to Ni (spins opposed in all of the Co–Ni pairs at 2.90 Å and all at 5.46 Å) (2.9 μB on Co)", "energy_meV_per_magnetic_atom": 2595}]}, "structure": {"cell": {"a": 5.793, "c": 15.585}, "sites": [["Na", "3a", 0, 0, 0], ["Na", "9e", 0.5, 0, 0], ["Ni", "3b", 0, 0, 0.5], ["Co", "9d", 0.5, 0, 0.5], ["O", "6c", 0, 0, 0.2306], ["O", "18h", 0.1626, 0.8374, 0.1024]], "relaxed_in": "r²SCAN+U (U = 2.4 eV on Ni and 2.3 eV on Co)", "starting_structure": "a guess, made by putting other elements into another crystal's structure, and relaxing or resizing it with learned potentials"}, "ground_state": {"method": "r²SCAN+U", "program": "dft", "energy_above_hull_meV_per_atom": 10}, "notes_on_the_results": {"notes": ["By their coarse meshes of k-points, the list's energies can be several meV off.", "This is the lowest state found from 21 collinear starts. The list's distances and energies, per Ni, are from rougher runs with fewer k-points, on the structure relaxed from parallel spins. The list leaves out further states, from +2600 up.", "The Ni ions lie on a symmetry axis and, by a rough count from the net moment, may have their d level partly filled. Uniform strains that split it led to no clearly lower state, but no run started from a Jahn–Teller distortion that alternates from ion to ion. So r²SCAN+U could have missed a gap that needs such a distortion, or an order of the orbitals or charges.", "The electrons with a U may settle in several states, and this is the lowest that a search found in this cell. A run that starts from free atoms' orbitals, with high parallel spins, ends instead in another metallic state with moments of 2.9 μB. That lies 162 meV per atom above the lowest state that a search of the orbitals finds, with both on a starting guess that a learned potential had relaxed and DFT hadn't.", "The ground state's Fermi level lies about 0.4 eV below a gap of about 1.7 eV, with 1 hole between them for every 16 atoms. It is a half-metal, with its gap in the minority spin.", "The crystal comes out as a metal with its U, which suits insulators: a U favours moments, and an order of charges or orbitals that would open a gap can be missed."]}}